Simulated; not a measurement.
{"formula": "Ca3AgGa3Ge2", "space_group": "P-62m", "property": "electric field gradients and quadrupole couplings", "method": {"name": "r²SCAN", "program": "dft", "known_error": "In our tests on 74 crystals, 83 quadrupole couplings of various elements lay typically 10% from the measured ones, and within 25% four times in five, though small ones can be far off."}, "notes": ["The gradients are for atoms at rest. Vzz is the tensor's principal value of largest size. A coupling is the size of eQVzz/h, for the isotope's tabulated quadrupole moment Q (Stone, IAEA, INDC(NDS)-0833, 2021)."], "caution": "Some of these results are doubtful; see the notes after them.", "values": {"sites": {"Ca": {"Vzz_1e21_V_per_m2": 0.92, "asymmetry": 0.98, "isotope": "43Ca", "quadrupole_coupling_size_MHz": 0.906, "highest_NQR_line_MHz": 0.174}, "Ag": {"Vzz_1e21_V_per_m2": -2.68, "asymmetry": 0.0}, "Ga": {"Vzz_1e21_V_per_m2": -4.98, "asymmetry": 0.03, "Vzz_axis": "along c", "isotope": "69Ga", "quadrupole_coupling_size_MHz": 20.6, "highest_NQR_line_MHz": 10.3}, "Ge": {"Vzz_1e21_V_per_m2": -15.1, "asymmetry": 0.0, "isotope": "73Ge", "quadrupole_coupling_size_MHz": 71.8, "highest_NQR_line_MHz": 12.0}}}, "structure": {"cell": {"a": 7.036, "c": 4.406}, "sites": [["Ca", "3f", 0.4253, 0, 0], ["Ag", "1a", 0, 0, 0], ["Ga", "3g", 0.7578, 0, 0.5], ["Ge", "2d", "1/3", "2/3", 0.5]], "relaxed_in": "r²SCAN", "starting_structure": "a calculated one from the Alexandria database"}, "ground_state": {"method": "r²SCAN", "program": "dft", "energy_above_hull_meV_per_atom": 29, "magnetic_order": "none"}, "notes_on_the_results": {"notes": ["By Löwdin's projections, Ga's p orbital along the axis of Vzz holds 0.93 electrons, and the two across it 0.68 each on average. These counts move charge from anions to cations, so they compare only between sites with like neighbours, and to about 0.03 electron. In our tests such counts followed large changes of a gradient, but not always those of about 10%.", "At Ca, Ag and Ge, a coarser mesh of k-points may change the gradient by up to a quarter, or by 0.04 × 10²¹ V/m² where it is small.", "Where the asymmetry is near 1, Vzz's sign and axis say little."]}, "run_times": {"this_property": ["r²SCAN single point with electric field gradients (9 atoms, 2,736 k-points): 20 s on 16 vCPUs (AMD EPYC).", "r²SCAN single point with electric field gradients (9 atoms, 1,215 k-points): 40 s on 4 vCPUs (AMD EPYC).", "r²SCAN single point (9 atoms, 539 k-points): 28 s on 4 vCPUs (AMD EPYC).", "Together these used 9.9 vCPU-minutes."]}}